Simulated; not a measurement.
{"formula": "Na3Pa2NpN6", "space_group": "C2/m", "property": "magnetic ground state among collinear orders", "method": {"name": "r²SCAN", "program": "dft", "known_error": "On compounds of Ce, Yb and the actinides in our tests, it told rightly whether a magnet has a net moment or is an antiferromagnet in 29 of 41, and gave moments to 30 of 43 that have no magnetic order."}, "notes": ["The moments are spins alone, and a site's is that within a sphere whose radius is about 0.4 of its atom's shortest bond.", "A label such as N2 counts that element's sites, in the structure's order.", "A partly filled 5f shell has several states in r²SCAN, and a calculation can end in one that is up to 0.1 eV per atom above the lowest, with another gap and another ranking of the magnetic orders.", "The moments on neptunium are the spins alone, without the orbital moment, which opposes the spin and is usually as large or larger. The real moments on neptunium, and their order, may be quite different, or they may vanish."], "caution": "Some of these results are doubtful; see the notes after them.", "structure": {"cell": {"a": 6.176, "b": 10.619, "c": 5.988, "beta": 110.38}, "sites": [["Na", "2a", 0, 0, 0], ["Na", "4g", 0, 0.3396, 0], ["Pa", "4h", 0, 0.1655, 0.5], ["Np", "2d", 0, 0.5, 0.5], ["N", "4i", 0.2241, 0, 0.6875], ["N", "8j", 0.223, 0.3374, 0.6808]], "relaxed_in": "r²SCAN", "starting_structure": "a calculated one from the Alexandria database"}, "values": {"magnetic_order": "antiferromagnetic", "kind_of_order_is_decided_in_this_method": false, "net_moment_μB_per_formula_unit": 0.0, "site_moments_μB": {"Np": [1.91, -1.91], "N2": [0.06, -0.06]}, "list_of_orders": [{"order": "the ground state's order (spins opposed in all of the Np–Np pairs at 5.99 Å and none at 6.14 Å)", "energy_meV_per_magnetic_atom": -0.5}, {"order": "parallel spins", "energy_meV_per_magnetic_atom": 0}, {"order": "spins opposed in all of the Np–Np pairs at 5.99 Å and half at 6.14 Å", "energy_meV_per_magnetic_atom": 0.5}, {"order": "spins opposed in none of the Np–Np pairs at 5.99 Å and half at 6.14 Å", "energy_meV_per_magnetic_atom": 0.7}]}, "ground_state": {"method": "r²SCAN", "program": "dft", "energy_above_hull_meV_per_atom": null}, "notes_on_the_results": {"notes": ["By their coarse meshes of k-points, the list's energies can be several meV off.", "The magnetic order is undecided, since the lowest states are too close to rank with confidence. One of them has a net moment of 2.0 μB per formula unit, and the values are for another. Spins are opposed in all of the Np–Np pairs at 5.99 Å and in none at 6.14 Å. The spins form alternating (001) layers, 5.6 Å apart.", "This is the lowest state found from seven collinear starts. The list's distances and energies, per Np, are from rougher runs with fewer k-points, on the structure relaxed from parallel spins. With the full k-points, and relaxed only where that promised a gain, this state lies 0.6 meV per Np below parallel spins. Relaxing this order promised next to no gain, so its structure is the one to which the parallel start relaxed. The gap depends on the order: in r²SCAN and on the same k-points, another state, with a net moment of 2.0 μB per formula unit, has a gap that is 0.13 eV narrower. In the rougher runs, an opposed order at +0.7 meV per Np has a gap in r²SCAN that is 0.22 eV wider than parallel spins'. The list leaves out further states.", "r²SCAN puts the filled 5f levels of neptunium too high and the empty ones too low, so the real gap may be much wider than r²SCAN's. Spin–orbit coupling, which is left out, splits the 5f bands of protactinium and neptunium, and may change the band gap markedly.", "The f electrons can settle in several states here, and a plain start needn't reach the lowest. So after a first relaxation and search of the magnetic orders, the DFT code searched for it, on coarse settings and with no symmetry imposed. The r²SCAN structure and order were then found again, starting from that search's orbitals. A lower state may still exist, as in a larger cell. The starts and orders that this record tells of are the second search's. Each search of the orbitals was also tried with a negligible U, of 10⁻⁶ eV, which can change where it ends. The crystal isn't compared with competing phases, since their orbitals weren't searched in that way. The ground state wasn't run with spin–orbit coupling."]}}